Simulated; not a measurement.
{"formula": "Fe2B2O5", "space_group": "P1", "property": "altermagnetism and spin splitting", "method": {"name": "r²SCAN+U (U = 2.5 eV on Fe)", "program": "dft", "known_error": "Its classing of a given order agreed with a second analysis for all 137 antiferromagnets in our tests, so it is as sure as the calculated order and structure."}, "notes": ["The remaining notes are on the crystal's structure and ground state.", "In our tests on oxides, the gap in r²SCAN with a U missed measured ones by 0.5 eV on average, and was about as often too wide as too narrow.", "r²SCAN+U can choose the wrong magnetic order, or give one to a crystal that really has none."], "caution": "The crystal's structure or ground state is in some doubt; see the notes after the results.", "values": {"is_altermagnet": false, "largest_spin_moment_within_a_sphere_μB": 3.45}, "structure": {"cell": {"a": 3.167, "b": 4.977, "c": 6.44, "alpha": 68.79, "beta": 88.47, "gamma": 87.11}, "sites": [["Fe", "1a", 0, 0, 0], ["Fe", "1a", 0.4931, 0.51, 0.5945], ["B", "1a", 0.558, 0.4456, 0.1095], ["B", "1a", 0.9189, 0.0803, 0.4948], ["O", "1a", 0.0187, 0.1856, 0.6559], ["O", "1a", 0.4934, 0.7322, 0.0585], ["O", "1a", 0.5135, 0.3115, 0.9616], ["O", "1a", 0.6744, 0.2909, 0.3295], ["O", "1a", 1.0033, 0.8119, 0.4934]], "relaxed_in": "r²SCAN+U (U = 2.5 eV on Fe)", "starting_structure": "a calculated one from the Alexandria database"}, "ground_state": {"method": "r²SCAN+U", "program": "dft", "energy_above_hull_meV_per_atom": 65, "magnetic_order": "antiferromagnetic"}, "notes_on_the_results": {"notes": ["In the calculated order, spins are parallel out to 4.06 Å, and opposed in all of the Fe1–Fe2 pairs at 4.38 Å and in all at 4.54 Å. An element's sites are numbered as they come in the structure. The real crystal's pattern can be another.", "It isn't an altermagnet, since a translation takes one spin's atoms to the other's, which makes the two spins' bands the same at every k-point. None of the orders that were searched is one.", "The remaining notes are on the crystal's structure and ground state.", "Another structure of this formula, one from the Materials Project in space group P-1, lies 57 meV per atom below the crystal.", "The lowest calculated mixture of competing phases rests on the fitted energy of Fe, with which that metal's compounds are usually off by 0.1 eV for each of its atoms, and seldom by over 0.3. Alloys and other metal-rich compounds of Fe are left out in r²SCAN+U, and one of them might lower the mixture."]}}